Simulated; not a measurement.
{"formula": "Sn", "space_group": "Fd-3m", "property": "the band gap in LAK, TASK, mTASK or HLE17, semilocal stand-ins for a hybrid", "method": {"name": "a meta-GGA made for gaps, starting from the crystal as relaxed in r²SCAN", "program": "VASP 6.6.1", "settings": {"functional": "HLE17"}, "run_in": "HLE17", "in_general": "Each meta-GGA is self-consistent on the ground state's structure and magnetic order, without spin–orbit coupling. In our tests against measured gaps, mean errors for s–p semiconductors and wide-gap insulators were: TASK +0.1 and −0.5 eV, mTASK +0.4 and +0.5, LAK −0.2 and −2.4, HLE17 −0.3 and −1.7, and r²SCAN −0.6 and −2.5. All were low for oxides with empty d shells, and TASK averaged −0.7 in oxides and fluorides. VASP gives the levels, and our own scripts find the band edges. Any check in GPAW calls Libxc through a wrapper of our own for LAK and HLE17, and makes some of its PAW files afresh.", "caveats": ["HLE17's authors scaled its exchange and correlation empirically, partly to match semiconductors' measured band gaps, and this crystal may have been among those used."]}, "structure": {"origin_choice": 2, "cell": {"a": 6.566}, "sites": [["Sn", "8a", 0.125, 0.125, 0.125]], "relaxed_in": "r²SCAN", "starting_structure": "a measured one from the Crystallography Open Database"}, "values": {"band_gap_in_HLE17_in_eV": 0, "excess_of_the_least_direct_gap_over_the_band_gap_in_HLE17_in_eV": null}, "notes_on_the_results": {"notes": ["Band gap in HLE17, by VASP, on the structure that r²SCAN gave: none, or under 0.05 eV, as the valence and conduction bands touch or nearly do. Both edges are at Γ. The bands cross or nearly do, for instance at Γ.", "Band gap in r²SCAN itself, by our DFT code in the ground state: none, or under 0.05 eV, as the valence and conduction bands touch or nearly do. Both edges are at Γ. The bands cross or nearly do, for instance at Γ."]}, "run_times": {"this_calculation": ["VASP, HLE17 ground state and band-edge search (2 atoms, 7×7×7 k-mesh): 98 s on 16 vCPUs (AMD EPYC)."]}}